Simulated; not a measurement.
{"formula": "YTe3", "space_group": "Cmcm", "property": "sound speeds, the Debye temperature, and rough estimates of the thermal conductivity", "method": {"name": "Christoffel's equation for sound, starting from the crystal as relaxed in revTPSS", "program": "VASP 6.6.1", "run_in": "revTPSS", "by_quantity": ["Debye temperature, longitudinal speed of sound, transverse speed of sound: revTPSS, from the elastic constants"], "in_general": "The elastic constants, from strained cells in the ground state's own method, give the speeds and the Debye temperature. Cahill's model gives the conductivity of a glass, and Slack's formula a rough one for the crystal, with no scattering calculated and the anharmonicity guessed from Poisson's ratio. In our test on 51 measured crystals, with r²SCAN's elastic constants, Slack's was typically off by a factor of 2.6, either way. The ground state's own program gives the stresses. Our own scripts fit the elastic constants to them, and apply the published formulas.", "caveats": ["revTPSS has no long-range dispersion forces, so any speed that rests on contacts between neutral layers, chains or molecules is unsure."]}, "notes": ["revTPSS has no long-range dispersion forces, so any speed that rests on contacts between neutral layers, chains or molecules is unsure."], "caution": "Some of these results are doubtful; see the notes after them.", "structure": {"cell": {"a": 4.306, "b": 25.63, "c": 4.311}, "sites": [["Y", "4c", 0, 0.1695, 0.25], ["Te", "4c", 0, 0.2941, 0.25], ["Te", "4c", 0, 0.5723, 0.25], ["Te", "4c", 0, 0.9277, 0.25]], "relaxed_in": "revTPSS", "starting_structure": "a calculated one from the Materials Project"}, "values": {"longitudinal_sound_speed_of_a_polycrystal_in_km/s": 3.25, "shear_sound_speed_of_a_polycrystal_in_km/s": 1.89, "Debye_mean_of_the_sound_speeds_in_km/s": 2.0, "highest_sound_speed_in_any_direction_in_km/s": 4.55, "lowest_sound_speed_in_any_direction_in_km/s": 1.47, "acoustic_impedance_of_a_polycrystal_in_MRayl": 21.4, "Debye_temperature_from_the_elastic_constants_in_K": 192, "least_lattice_thermal_conductivity_at_300_K_by_Cahill's_model_in_W/(m_K)": 0.4, "lattice_thermal_conductivity_at_300_K_by_Slack's_formula_in_W/(m_K)": null}, "notes_on_the_results": {"notes": ["Sound, from the elastic constants by VASP's revTPSS: in a polycrystal 3.25 km/s lengthwise and 1.89 in shear, from a bulk modulus of 38.3 GPa, a shear modulus of 23.5 GPa and a density of 6.59 g/cm³. Its acoustic impedance is 21.4 MRayl.", "The three waves' speeds in km/s are 3.87, 2.80 and 1.58 along a; 2.52, 1.58 and 1.57 along b; 3.87, 2.80 and 1.57 along c. Over all directions they range from 1.47 to 4.55.", "Debye temperature: 192 K, from a mean speed of 2.00 km/s, which is over the single crystal's directions and weights the slowest waves most.", "Cahill's model gives 0.40 W/(m K) at 300 K for the conductivity that its lattice would have as a glass, which is roughly the least that it could have.", "In revTPSS it is a metal, whose electrons carry and scatter heat, so Slack's estimate is left out.", "A strain moves atoms by up to 0.08 Å, so a constant may depend on the strain's size."]}, "run_times": {"this_calculation": ["The learned potential PET-OMat, finite-difference Hessian to precondition DFT's relaxation, 7 runs (8 atoms): 7 to 14 s each on 4 vCPUs, summing to 83 s.", "VASP, revTPSS relaxation in a fixed cell for the elastic constants, 7 runs (8 atoms, 16×16×16 k-mesh): from 21 min (2 steps) to 68 min (3 steps) on 32 vCPUs, summing to 6.4 h.", "VASP, revTPSS single point for the elastic constants (8 atoms, 16×16×16 k-mesh): 19 min on 16 vCPUs (AMD EPYC).", "Together these used 211 vCPU-hours."]}}